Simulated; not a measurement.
{"formula": "Ba3Zn4Al4", "space_group": "I-43m", "property": "relaxed structure and formation energy", "method": {"name": "r²SCAN", "program": "dft", "known_error": "On alloys and other crystals with few anions or none in our tests, it missed measured formation enthalpies by 0.05 eV per atom and volumes by 1.5% on average. Its competing phases and elements may have used any of our builds. Put on one zero, their energies agreed within 0.13 meV per atom in nine of ten, but about one magnetic run in fifty ended in another state."}, "notes": ["A learned potential took the relaxation's first steps, and DFT finished it. No distortion of lower symmetry was looked for, except any that an order of spins or orbitals brings, so the crystal may be unstable against one.", "The hull is built from a list of measured and predicted phases of these elements, in the same method. Most of those were relaxed by a learned potential and then loosely by DFT, which in a few left the potential's cell as it was.", "The states at the Fermi level are averaged over about 0.1 eV.", "The formation energy is relative to bcc Ba, hcp Zn and fcc Al.", "Our list of phases has no other structure of this formula, so none was compared."], "structure": {"cell": {"a": 8.216}, "sites": [["Ba", "6b", 0, 0.5, 0.5], ["Zn", "8c", 0.182, 0.182, 0.182], ["Al", "8c", 0.3648, 0.3648, 0.3648]], "relaxed_in": "r²SCAN", "before_relaxation": {"source": "a calculated one from the Alexandria database", "space_group": "I-43m", "cell": {"a": 8.289}, "sites": [["Ba", "6b", 0, 0.5, 0.5], ["Zn", "8c", 0.184, 0.184, 0.184], ["Al", "8c", 0.3674, 0.3674, 0.3674]]}}, "values": {"formation_energy_eV_per_atom": -0.234, "energy_above_hull_meV_per_atom": 52, "cohesive_energy_eV_per_atom": 2.63, "band_gap_eV": 0.0, "states_at_fermi_level_per_eV_per_atom": 0.52, "unenhanced_sommerfeld_coefficient_mJ_per_K2_per_mol_of_atoms": 1.22, "density_g_per_cm3": 4.68, "volume_Å3_per_atom": 25.21, "magnetic_order": "none", "dimensions_of_bonding": 3, "is_polar": false, "nearest_neighbours_Å": {"Zn–Al": 2.6, "Ba–Zn": 3.36}, "neighbours": {"Ba": "8 Zn (4 at 3.36 and 4 at 3.99 Å), 4 Al at 3.38 Å and 4 Ba at 4.11 Å", "Zn": "4 Al (1 at 2.60 and 3 at 2.66 Å) and 6 Ba (3 at 3.36 and 3 at 3.99 Å)", "Al": "4 Zn (1 at 2.60 and 3 at 2.66 Å), 3 Al at 3.14 Å and 3 Ba at 3.38 Å"}, "lowest_mixture_of_other_formulas": [{"formula": "Ba2Zn9Al", "space_group": "C2", "share_of_atoms": 0.448, "formation_energy_eV_per_atom": -0.272, "structure_is_from": "our own calculations"}, {"formula": "Ba7Al10", "space_group": "R-3m", "share_of_atoms": 0.414, "formation_energy_eV_per_atom": -0.299, "structure_is_from": "the Materials Project"}, {"formula": "BaZnAl3", "space_group": "I4mm", "share_of_atoms": 0.138, "formation_energy_eV_per_atom": -0.29, "structure_is_by_analogy": true}], "energy_above_that_mixture_meV_per_atom": 52}, "notes_on_the_results": {"notes": ["No lower state came from starting with parallel spins."]}, "run_times": {"relaxation_and_ground_state": ["The learned potential PET-MAD, first guess at the structure, which DFT may not use (11 atoms): 12 s on 4 vCPUs (AMD EPYC).", "r²SCAN single point, 5 runs (11 atoms): from 7 s (5×5×5 k-mesh, light settings) to 11 s (5×5×5 k-mesh, spin-polarised, light settings) on 4 vCPUs (AMD EPYC), summing to 48 s.", "r²SCAN relaxation (11 atoms, 6×6×6 k-mesh, 5 steps): 8 s on 16 vCPUs (AMD EPYC).", "r²SCAN single point with band energies (11 atoms, 6×6×6 k-mesh, bands at 47 k-points): 27 s on 4 vCPUs (AMD EPYC).", "Together these used 7.9 vCPU-minutes."]}}